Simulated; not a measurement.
{"kind": "a ferroelectric domain wall's energy and its barrier to moving", "material": "BN", "phase": "wurtzite (P6₃mc), whose non-polar parent has flat hexagonal layers. That phase is assumed, and needn't be the stable one, nor switch in practice", "condition": "on its own relaxed lattice", "wall": "180° wall on (31-40), an IDB* with a kink every 3½ cells, whose step moves those kinks", "method": "Plane-wave PAW DFT at 0 K, with no applied field and no zero-point energy, in our DFT code, whose builds are named with the runs below. The main method is r²SCAN+rVV10, on whose forces the structures were relaxed. The periodic cell has 140 sites and two walls, and is 21 Å long. Its first two vectors are the single domain's, and its third was free. The two domains were joined at a plane and relaxed, from 3 starts. The learned potential PET-MAD then relaxed 15 shaken or shifted copies of one wall, and found no other low form that passed our tests. The step is a climbing elastic band of 7 images, on which one wall moves by 0.61 Å to its next like place, everywhere at once. PET-MAD relaxed 4 starting paths, and DFT 2 of them, with steps that the potential proposed. All that was done again in r²SCAN and PBEsol, each from its own relaxed crystal. The values in LDA and HSE06 are single points on the main method's structures, stretched to each one's own lattice, which tend to agree better than separate relaxations would. Our DFT code's energies are on a 5×2×1 k-mesh through Γ, where the relaxations had it shifted, at a cutoff of 540 eV (510 in HSE06). Its search for lower electronic states was on for each of those points, which were closed shells, without spin. A real wall moves far more easily, by small nuclei and with the help of heat.", "numerical_checks": "In a few early wurtzites and PbTiO₃, VASP's wall energies and barriers on the same structures lay within 3% of these. In 19 walls a search three times as wide changed no energy by over 0.1%, and lowered no barrier by over 3.4 mJ/m² (7%). In short cells of 17 wurtzites and PbTiO₃ the RPA's wall energies lay 3 to 14% over r²SCAN's, and its barriers within 9%. In AgI, CuI and CuBr its energies were 25 to 290% higher, and its barriers up to 41%. In nine fluorites its energies lay within 3%, but for the Pbca wall's, which were about 10 mJ/m² (35 to 71%) lower, and its barriers were up to 54% higher. In longer cells GaN's values moved by under 1%, and the energy and barrier of PbTiO₃'s 90° wall by 1.5 and 11%.", "series": ["Domain walls in BN, on its own relaxed lattice, changing the wall", "The 180° wall on (31-40), an IDB* with a kink every 3½ cells, whose step moves those kinks, in bulk BN that is strained across its polar axis, changing the biaxial strain", "The 180° wall on (31-40), an IDB* with a kink every 3½ cells, whose step moves those kinks, in crystals of the wurtzite family on their own lattices, changing the crystal"], "lab_check": "No measured barrier or binding energy was found, nor any directly measured wall energy, so those are unchecked. The main method met five of six marks on walls' structure and gap, which were set beforehand. At GaN's (10-10) wall one domain's Ga layers lie 7.5 pm along c from the other's N layers, against a measured 8 ± 1 (7% less), and the wall expands by 4.7 pm, against 0 ± 4, which is the miss (1.7% of the planes' spacing; Labat et al., doi:10.1021/acsnano.5b03857). That plane is lower than (11-20), as is seen. The gap there is unchanged within 0.4%, where luminescence suggests a fall of 0.55% (arXiv:1607.04036). That met its mark only barely, so small changes of a gap shouldn't be trusted. In GaN with 31% Sc, the steps between facing columns are 2% larger for the metals, and 15% smaller for N, than those imaged in a film that its authors modelled at that share (arXiv:2312.08645).", "wall_energy_mJ_per_m2": {"r²SCAN+rVV10": 921.2, "r²SCAN": 895.3, "PBEsol": 910.1, "LDA": 964.3, "HSE06": 912.5}, "barrier_to_one_step_mJ_per_m2": {"r²SCAN+rVV10": 463.0, "r²SCAN": 462.3, "PBEsol": 457.7, "LDA": 475.0, "HSE06": 486.0}, "agreement": "The methods agree on the sign of the wall's energy, and span 7% of the largest value. The methods agree on the sign of the barrier, and span 6% of the largest value.", "frame": "The wall lies in the xy plane, with the domain A above it and B below, and a step moves it upwards, so that B grows. From the non-polar parent, A's cations are shifted against its anions towards +x, and B's towards −x, and at a 90° wall both towards +z as well. A row is a line of atoms along x.", "in_r²SCAN+rVV10": {"single_domain": {"lattice_Å": {"a": 2.542, "c": 4.205}, "change_of_polarisation_as_the_wall_passes_by_Berry_phases_µC_per_cm2": 426.3}, "expansion_across_the_wall_pm": 3, "offset_of_A's_cation_lattice_from_B's_along_x_and_y_pm": [67, 0], "rows_across_the_wall": {"columns": "element, height above the wall (Å), shift along x (Å) from the middle of its three anions in the basal plane and the two along c", "rows": ["B -5.0 -0.528", "B -4.8 -0.527", "B -4.4 -0.527", "B -4.2 -0.526", "B -3.8 -0.529", "B -3.6 -0.526", "B -3.2 -0.530", "B -3.0 -0.528", "B -2.5 -0.530", "B -2.3 -0.532", "B -1.9 -0.534", "B -1.7 -0.536", "B -1.3 -0.455", "B -1.1 -0.537", "B -0.7 -0.455", "B -0.5 -0.458", "B -0.1 -0.458", "B 0.1 0.459", "B 0.5 0.458", "B 0.7 0.455", "B 1.1 0.537", "B 1.3 0.455", "B 1.7 0.535", "B 1.9 0.534", "B 2.3 0.532", "B 2.5 0.530", "B 3.0 0.528", "B 3.2 0.530", "B 3.6 0.526", "B 3.8 0.529", "B 4.2 0.526", "B 4.4 0.527", "B 4.8 0.527", "B 5.0 0.528", "B 5.4 0.528"]}, "bonds_and_charges": {"about": "An ion's neighbours are the counter-ions within 1.27 times the mean of its three shortest bonds.", "in_a_domain": {"B": {"ions_by_number_of_neighbours": {"4": 2}, "shortest_mean_longest_bond_Å": [1.559, 1.563, 1.575], "least_and_most_Bader_charge": [2.26, 2.26]}, "N": {"least_and_most_Bader_charge": [-2.26, -2.26]}}, "within_2.9_Å_of_the_wall": {"B": {"ions_by_number_of_neighbours": {"4": 18}, "shortest_mean_longest_bond_Å": [1.525, 1.556, 1.575], "least_and_most_Bader_charge": [2.26, 2.28]}, "N": {"least_and_most_Bader_charge": [-2.28, -2.26]}}, "the_same_at_the_top_of_the_step": {"B": {"ions_by_number_of_neighbours": {"3": 1, "4": 18}, "shortest_mean_longest_bond_Å": [1.493, 1.554, 1.601], "least_and_most_Bader_charge": [2.26, 2.29]}, "N": {"least_and_most_Bader_charge": [-2.32, -2.22]}}}, "step": {"wall's_area_in_the_cell_Å2": 38.5, "images'_energies_meV": [0, 456, 1114, 838, 841, 1114, 652, 116, 0], "share_of_the_step's_dipole_by_formal_charges": [0.0, 0.12, 0.31, 0.46, 0.54, 0.69, 0.84, 0.95, 1.0], "furthest_move": "B, by 0.68 Å", "order": "The cell's 2 moving rows go one after another.", "field_that_would_tilt_every_image_below_the_start_to_first_order_MV_per_cm": 61.0}}, "in_r²SCAN": {"lattice_Å": {"a": 2.544, "c": 4.208}, "change_of_polarisation_as_the_wall_passes_by_Berry_phases_µC_per_cm2": 425.5}, "in_PBEsol": {"lattice_Å": {"a": 2.541, "c": 4.203}, "change_of_polarisation_as_the_wall_passes_by_Berry_phases_µC_per_cm2": 426.7}, "band_edges": {"about": "On the k-mesh, with the potentials lined up in the middles of the domains.", "r²SCAN+rVV10": {"gap_of_a_single_domain_eV": 5.783, "gap_of_the_cell_with_walls_eV": 5.73, "shifts_of_its_valence_and_conduction_edges_eV": [-0.01, -0.06]}, "HSE06": {"gap_of_a_single_domain_eV": 6.615, "gap_of_the_cell_with_walls_eV": 6.568, "shifts_of_its_valence_and_conduction_edges_eV": [-0.01, -0.06]}}, "structure_in_r²SCAN+rVV10": {"about": "The atoms within 5.5 Å of the plane where the domains were joined, in Å.", "cell": [[4.205, 0.0, 0.0], [0.0, 9.165, 0.0], [0.0, 5.291, 21.422]], "atoms": ["B -0.261 5.211 -5.406", "N 2.369 5.211 -5.406", "B 1.841 6.620 -5.000", "N 0.267 6.620 -5.000", "B -0.261 2.743 -4.796", "N 2.369 2.743 -4.795", "B 1.842 4.153 -4.389", "N 0.267 4.153 -4.389", "B -0.260 0.276 -4.184", "N 2.369 0.276 -4.184", "B 1.841 1.687 -3.779", "N 0.267 1.687 -3.779", "B -0.260 6.973 -3.574", "N 2.369 6.973 -3.574", "B 1.840 -0.783 -3.170", "N 0.266 -0.782 -3.169", "B -0.260 4.506 -2.965", "N 2.369 4.505 -2.965", "B 1.841 5.914 -2.559", "N 0.266 5.914 -2.558", "B -0.261 2.037 -2.348", "N 2.374 2.040 -2.349", "B 1.840 3.445 -1.942", "N 0.271 3.443 -1.944", "B -0.264 -0.427 -1.732", "N 2.378 -0.428 -1.738", "B 1.841 0.972 -1.373", "N 0.271 0.972 -1.369", "B -0.264 6.274 -1.122", "N 2.378 6.272 -1.127", "B 1.842 7.669 -0.761", "N 0.272 7.670 -0.757", "B -0.263 3.835 -0.544", "N 2.377 3.829 -0.546", "B 1.840 5.200 -0.147", "N 0.275 5.206 -0.145", "B 0.412 1.346 0.148", "N 1.976 1.340 0.145", "B 2.515 2.711 0.544", "N -0.126 2.717 0.546", "B 0.410 8.042 0.761", "N 1.980 8.040 0.757", "B 2.515 0.272 1.122", "N -0.126 0.274 1.127", "B 0.411 5.574 1.373", "N 1.980 5.574 1.369", "B 2.515 6.973 1.732", "N -0.127 6.974 1.738", "B 0.411 3.101 1.942", "N 1.980 3.103 1.944", "B 2.513 4.509 2.348", "N -0.123 4.506 2.350", "B 0.411 0.632 2.559", "N 1.985 0.631 2.558", "B 2.512 2.040 2.965", "N -0.117 2.041 2.965", "B 0.411 7.329 3.171", "N 1.985 7.328 3.169", "B 2.511 8.738 3.574", "N -0.118 8.738 3.574", "B 0.410 4.859 3.779", "N 1.985 4.859 3.779", "B 2.511 6.270 4.184", "N -0.118 6.269 4.184", "B 0.410 2.393 4.389", "N 1.985 2.393 4.389", "B 2.512 3.803 4.796", "N -0.118 3.803 4.795", "B 0.410 9.090 5.000", "N 1.985 9.091 5.001", "B 2.512 1.335 5.407", "N -0.118 1.335 5.406"]}, "run_times": ["r²SCAN+rVV10 relaxation of the unit cell in our DFT code, with starts or steps proposed by the learned potential PET-MAD, and its Berry phases (4 atoms): 35 s on 8 vCPUs (AMD EPYC).", "r²SCAN+rVV10 relaxations and elastic bands of a clean wall in our DFT code, with starts or steps proposed by the learned potential PET-MAD (140 atoms): 1,027 s on 16 vCPUs (AMD EPYC).", "r²SCAN+rVV10 single points in our DFT code, with a search for lower electronic states (140 atoms): 49 s on 16 vCPUs (AMD EPYC).", "LDA relaxation of the unit cell in our DFT code, with starts or steps proposed by the learned potential PET-MAD, and its Berry phases (4 atoms): 23 s on 8 vCPUs (AMD EPYC).", "LDA single points in our DFT code, with a search for lower electronic states (140 atoms): 59 s on 16 vCPUs (Intel Xeon).", "HSE06 relaxation of the unit cell in our DFT code, with starts or steps proposed by the learned potential PET-MAD (4 atoms): 23 s on 8 vCPUs (AMD EPYC).", "HSE06 single points in our DFT code, with a search for lower electronic states (140 atoms): 28 s on one H200.", "r²SCAN relaxation of the unit cell in our DFT code, with starts or steps proposed by the learned potential PET-MAD, and its Berry phases (4 atoms): 27 s on 8 vCPUs (AMD EPYC).", "r²SCAN relaxations and elastic bands of a clean wall in our DFT code, with starts or steps proposed by the learned potential PET-MAD (140 atoms): 903 s on 16 vCPUs (AMD EPYC).", "r²SCAN single points in our DFT code, with a search for lower electronic states (140 atoms): 48 s on 16 vCPUs (AMD EPYC).", "PBEsol relaxation of the unit cell in our DFT code, with starts or steps proposed by the learned potential PET-MAD, and its Berry phases (4 atoms): 21 s on 8 vCPUs (AMD EPYC).", "PBEsol relaxations and elastic bands of a clean wall in our DFT code, with starts or steps proposed by the learned potential PET-MAD (140 atoms): 915 s on 16 vCPUs (AMD EPYC).", "PBEsol single points in our DFT code, with a search for lower electronic states (140 atoms): 25 s on 16 vCPUs (AMD EPYC)."]}